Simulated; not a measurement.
{"formula": "BaIrAgIn2", "space_group": "P4/mmm", "property": "optical response and colour of a metal", "method": {"name": "r²SCAN", "program": "dft", "known_error": "In our tests on 21 metals, its reflectance near 633 nm missed the measured one by 4 percentage points in the median, but by 19 to 28 in copper, TiN and AuAl₂, and in an earlier test by 38 in VN."}, "notes": ["The spectrum is that of independent particles, without local fields or spin–orbit coupling. The free electrons' damping isn't calculated, but taken as 0.1 eV. The transitions between bands are smeared by 0.1 eV, and their lifetimes, which would smooth peaks and dips, are left out.", "A reflectance is a flat surface's at normal incidence, and the colour is that of its mirror reflection in daylight. They and ε are means over polarisations. The film is free-standing and has that mean ε, and the sunlight is AM1.5G. The sphere is far smaller than the wavelength, and a value for a range is a mean over photon energy.", "r²SCAN puts the filled d bands of Ag too high, so any transitions from them begin too low, in a true metal by some tenths of an eV.", "The lowest plasmon is taken as the first energy at which ε₁ rises through zero with an ε₂ under 2, or under 5 if that zero is sharp. The strongest peak of energy loss can lie far higher. Over 8 eV ε₁ often grazes zero, so the plasmon can be many eV wide, and another zero could have counted. Its energy hasn't been tested against measurement."], "structure": {"cell": {"a": 5.091, "c": 5.424}, "sites": [["Ba", "1a", 0, 0, 0], ["Ir", "1d", 0.5, 0.5, 0.5], ["Ag", "1c", 0.5, 0.5, 0], ["In", "2e", 0, 0.5, 0.5]], "relaxed_in": "r²SCAN", "starting_structure": "a calculated one from the Alexandria database"}, "values": {"unscreened_plasma_energy_of_free_electrons_eV": 2.8, "least_unscreened_plasma_energy_over_polarisations_eV": 2.31, "polarisation_of_plasmon_and_onset": "across c", "lowest_plasmon_eV": 10.7, "interband_onset_eV": null, "reflectance_percent": {"450 nm": 46, "550 nm": 42, "633 nm": 40, "650 nm": 39}, "permittivity_at_633_nm": {"ε1": 12, "ε2": 11}, "interband_ε2": {"0.5 eV": 5.1, "0.75 eV": 2.6, "1 eV": 3.3, "1.25 eV": 7.2, "1.5 eV": 9.3, "2 eV": 12, "3 eV": 17, "5 eV": 6.0}, "colour_CIELAB": {"L*": 71, "a*": -1, "b*": -4, "C*": 4}, "sunlight_absorbed_by_an_opaque_piece_percent": 59, "daylight_through_a_10_nm_film_percent": 30, "width_of_hyperbolic_range_eV": 0.0, "absorption_of_a_small_sphere_in_water_um2_per_um3": {"400 to 700 nm": 11, "700 to 1350 nm": 3.7}, "mean_interband_ε2_from_800_to_2500_nm": 5.2}, "ground_state": {"method": "r²SCAN", "program": "dft", "energy_above_hull_meV_per_atom": 102, "magnetic_order": "none"}, "notes_on_the_results": {"notes": ["The free electrons' plasma energy is 2.80 eV (3.0 across c and 2.3 along c). The plasmon is given for light polarised across c, where the crystal conducts best. That polarisation's ε₁ first rises through zero at 0.79 eV, but with an ε₂ of 4.9 that is too damped to count as a plasmon. With such a loss a zero counts only if its width is under a fifth of its energy, and this one's width is 0.18 eV, which depends on the assumed damping. The lowest zero that is sharp, or has little loss, is the plasmon at 10.70 eV. By axis, the lowest plasmons are: none under 8 eV (a zero at 0.79 eV is too damped) across c and 0.85 eV along c.", "Up to 8 eV, the mean ε₂ of the transitions between bands has a local peak of 17 at 2.9 eV. For light polarised across c, the ε₂ of the transitions between bands is already over 1 at 0.3 eV, the lowest energy that is looked at, so no onset is given. A clear window, in which it stays under 1 just above the plasmon, is looked for only where the plasmon lies under 5 eV.", "At 633 nm, depending on the polarisation, it reflects 41% across c and 37% along c, a contrast of 4 points.", "Between 0.5 and 5 eV, a small sphere of it in water absorbs with its most prominent peak at 0.75 eV, where its cross-section for each volume is 19 μm² per μm³ and ε is −3.5 + 2.7i for the polarisation that absorbs most. By 5 eV that cross-section has risen further, to 83. The sphere's plasmon needs ε₁ near −3.5 and a small ε₂.", "From 2.97 eV to 4.00 eV, ε₁ is negative for one polarisation and positive for another, and that is the widest of several such stretches. But to count as hyperbolic it has to be larger in size than ε₂ in both, and no such range is 0.05 eV wide. Within that stretch it comes nearest at 3.52 eV, where ε is −3.3 + 11i across c and 3.8 + 9.6i along c."]}, "run_times": {"this_property": ["r²SCAN single point with independent-particle optics (5 atoms, 400 k-points, 100-point k-mesh for the optics, 86 bands, k·p interpolation between the k-points): 37 s on 4 vCPUs (Intel Xeon)."]}}